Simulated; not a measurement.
{"formula": "C9H12N6OS", "space_group": "P-1", "property": "refractive index and optical absorption", "method": {"name": "r²SCAN+rVV10 by independent particles, moved to HSE06's gap, without excitons, local fields, phonons or spin–orbit coupling", "program": "dft", "known_error": "In our tests on three crystals of molecules or rare-gas atoms the refractive index was 6 to 9% too high, partly because their relaxed cells are denser than the measured ones."}, "notes": ["Local fields, which are strong in a molecule or a molecular ion, would lower the index most along its bonds, and can halve the birefringence, though they hardly changed a carbonate's.", "The onsets rest on HSE06's gap, which is too narrow in such crystals, and leave out excitons, which lower a real edge and so take back much of that error, or reverse it. In our two tests, that gap lay 0.3 and 0.4 eV above the measured edge of absorption.", "Coordinates of k are in the reciprocal axes of the conventional cell.", "The remaining notes are on the crystal's structure and ground state.", "In a crystal of molecules, the gap in r²SCAN+rVV10 was typically 35 to 45% narrower than by G₀W₀ in our tests."], "values": {"refractive_index_at_long_wavelengths": 1.76, "electronic_permittivity": 3.09, "refractive_index_at_589_nm": 1.8, "refractive_index_at_589_nm_by_polarisation": {"at 37° from c": 1.6, "at 12° from b": 1.83, "at 34° from a": 1.95}, "birefringence_at_long_wavelengths": 0.31, "birefringence_at_589_nm": 0.35, "abbe_number": 26, "onset_of_direct_absorption_at_1_per_μm_eV": 4.29, "onset_above_band_gap_eV": 0.03, "onset_of_direct_absorption_at_10_per_μm_eV": 4.33, "direct_absorption_at_589_nm_per_μm": 0, "efficiency_of_an_ideal_solar_cell_0.5_μm_thick_by_direct_absorption_percent": 0.0}, "structure": {"cell": {"a": 7.56, "b": 7.814, "c": 9.572, "alpha": 74.82, "beta": 84.62, "gamma": 89.64}, "sites": [["C", "2i", 0.0836, 0.3957, 0.3244], ["C", "2i", 0.1211, 0.3494, 0.7508], ["C", "2i", 0.1449, 0.6459, 0.8225], ["C", "2i", 0.1684, 0.6466, 0.3652], ["C", "2i", 0.1937, 0.196, 0.9721], ["C", "2i", 0.2433, 0.3752, 0.3875], ["C", "2i", 0.2438, 0.4916, 0.7812], ["C", "2i", 0.2685, 0.7918, 0.835], ["C", "2i", 0.3405, 0.2131, 0.4286], ["H", "2i", 0.0288, 0.1636, 0.2885], ["H", "2i", 0.0661, 0.5936, 0.9276], ["H", "2i", 0.1108, 0.9593, 0.1082], ["H", "2i", 0.1631, 0.7836, 0.3692], ["H", "2i", 0.1919, 0.2936, 0.6682], ["H", "2i", 0.1912, 0.9026, 0.8556], ["H", "2i", 0.2746, 0.0732, 0.1722], ["H", "2i", 0.3387, 0.5433, 0.6866], ["H", "2i", 0.3556, 0.8399, 0.7347], ["H", "2i", 0.3483, 0.7439, 0.9259], ["H", "2i", 0.4473, 0.8949, 0.4589], ["H", "2i", 0.487, 0.6733, 0.4658], ["O", "2i", 0.2975, 0.0781, 0.3895], ["N", "2i", 0.0272, 0.719, 0.7099], ["N", "2i", 0.0385, 0.5687, 0.3094], ["N", "2i", 0.0749, 0.2093, 0.8812], ["N", "2i", 0.2009, 0.0627, 0.0916], ["N", "2i", 0.2916, 0.5345, 0.4127], ["N", "2i", 0.4743, 0.2135, 0.5109], ["S", "2i", 0.3621, 0.3645, 0.9294]], "relaxed_in": "r²SCAN+rVV10", "starting_structure": "a measured one from the Crystallography Open Database"}, "ground_state": {"method": "r²SCAN+rVV10", "program": "dft", "energy_above_hull_meV_per_atom": 146, "magnetic_order": "none"}, "notes_on_the_results": {"notes": ["Every transition is moved up by 0.81 eV, which makes the least direct gap 4.29 eV, as in HSE06. The band gap in HSE06 is 4.26 eV, and without phonons nothing is absorbed between the two.", "The transition across r²SCAN+rVV10's least direct gap, at the zone-boundary point k = (0, 0, 0.5), is allowed: its Kane energy 2|p|²/m is 1.65 eV, as a mean over polarisations.", "Some polarisation reaches 1 per μm at 4.29 eV, and at 4.53 eV all of them do, a spread of 0.23 eV. The first polarisation lies at 26° from a and the last at 20° from c, 88° apart.", "Up to 11 eV, the mean ε₂, smoothed by 0.1 eV, has 5 peaks, of which the lowest in energy and the most prominent are 2.2 at 4.6 eV, 2.7 at 6.6 eV, 2.2 at 8.6 eV and 2.1 at 9.5 eV."]}, "run_times": {"this_property": ["HSE06 single point with band energies (58 atoms, 12 k-points, bands at 6 k-points): 57 s on 16 vCPUs (Intel Xeon).", "r²SCAN+rVV10 single point with independent-particle optics (58 atoms, 36 k-points, 225 bands, k·p interpolation between the k-points): 29 s on 16 vCPUs (AMD EPYC).", "r²SCAN+rVV10 single point with independent-particle optics (58 atoms, 36 k-points, 1 k-point for the optics, 80 empty bands): 19 s on 16 vCPUs (AMD EPYC).", "Together these used 28 vCPU-minutes."]}}